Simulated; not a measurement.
{"formula": "RbY(SeO3)Cl2", "space_group": "P-1", "property": "surface energy and band edges", "of": {"face": "(0 1 0)", "termination": "O, with Cl at 0.81 Å beneath it as cut"}, "method": {"name": "r²SCAN on a slab, with HSE06 for the band edges that are marked so", "program": "dft", "known_error": "In our tests on ten faces, ionisation energies were on average 0.4 eV off in HSE06 and 0.8 in r²SCAN, and up to 1.1 and 1.7 too low (MgO), and seven faces' affinities 0.3 and 0.4 eV off on average, and up to 0.9 and 1.2; the surface energy is untested."}, "notes": ["The band edges are the crystal's own, and leave out the face's states in the gap.", "The cut breaks 3.6 Rb–Cl (3.40 Å) and 3.6 Y–O (2.28 Å) bonds per nm², for the two new faces together.", "The slab is bare and stoichiometric. A learned potential (PET-OMat) chose its cut and starting positions, from which r²SCAN relaxed it, with its middle held. A reconstruction may have been missed.", "The remaining notes are on the crystal's structure and ground state.", "The gap in r²SCAN is typically 20 to 30% too narrow, by our tests."], "values": {"surface_energy_J_per_m2": 0.28, "ionisation_energy_eV": 7.38, "electron_affinity_eV": 2.44, "ionisation_energy_hse06_eV": 7.97, "electron_affinity_hse06_eV": 2.03, "gap_at_face_eV": 4.75, "filled_surface_states_above_valence_top_eV": 0.18, "tensile_surface_stress_averaged_over_directions_N_per_m": 0.5, "outer_atoms_move_out_from_slab_middle_A": {"O": -0.14}}, "structure": {"cell": {"a": 6.585, "b": 6.991, "c": 8.833, "alpha": 80.98, "beta": 74.71, "gamma": 88.88}, "sites": [["Rb", "2i", 0.2349, 0.2188, 0.3847], ["Y", "2i", 0.1399, 0.7529, 0.9804], ["Se", "2i", 0.3689, 0.2601, 0.9117], ["Cl", "2i", 0.1048, 0.6875, 0.2889], ["Cl", "2i", 0.2438, 0.8293, 0.6654], ["O", "2i", 0.1829, 0.0765, 0.985], ["O", "2i", 0.1858, 0.4301, 0.9708], ["O", "2i", 0.4969, 0.7592, 0.9499]], "relaxed_in": "r²SCAN", "starting_structure": "a calculated one from the Materials Cloud three-dimensional crystals database, as copied in the data set Massive Atomic Diversity", "slab": {"atoms": 48, "thickness_A": 20.7, "surface_cell": {"a": 6.58, "b": 8.83, "gamma": 105.3}}}, "ground_state": {"method": "r²SCAN", "program": "dft", "energy_above_hull_meV_per_atom": 0, "magnetic_order": "none"}, "notes_on_the_results": {"notes": ["Another cut of this face gives 0.29 J/m²."]}, "run_times": {"this_property": ["The learned potential PET-OMat, first guess at the structure, which DFT may not use (16 atoms): 8 s on 4 vCPUs (AMD EPYC).", "The learned potential PET-OMat, screening and relaxations of candidate slabs, 3 runs (at most 128 atoms): from 77 s (1 face) to 7.2 min (13 faces) on 16 vCPUs (AMD EPYC), summing to 10 min.", "r²SCAN relaxation in a fixed cell, 8 runs (cell with vacuum): from 26 s (32 atoms, 9 k-points, 7 steps) to 45 s (48 atoms, 6 k-points, 7 steps) on 16 vCPUs (Intel Xeon), summing to 4.7 min.", "r²SCAN single point, 8 runs (cell with vacuum): from 14 s (48 atoms, 12 k-points) to 33 s (32 atoms, 12 k-points) on 16 vCPUs, summing to 3.5 min.", "r²SCAN single point, 7 runs: from 12 s (16 atoms, 36 k-points) to 46 s (32 atoms, 4 k-points, cell with vacuum) on 4 vCPUs, summing to 3.2 min.", "r²SCAN single point with band energies, 4 runs (48 atoms, cell with vacuum): from 39 s (12 k-points, bands at 20 k-points) to 72 s (8 k-points, bands at 17 k-points) on 16 vCPUs, summing to 3.8 min.", "r²SCAN single point with band energies, 2 runs (16 atoms, bands at 1 k-point): 8 s (18 k-points) and 18 s (24 k-points) on 4 vCPUs.", "HSE06 single point with band energies (16 atoms, 18 k-points, bands at 6 k-points): 23 s on 16 vCPUs (Intel Xeon).", "HSE06 single point, 4 runs (32 atoms, 4 k-points, cell with vacuum): 46 to 76 s each on 16 vCPUs (Intel Xeon), summing to 4.1 min.", "Together these used 7.3 vCPU-hours.", "These runs were for 4 cuts of its faces together."]}}